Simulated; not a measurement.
{"formula": "Ca2ScCrO6", "space_group": "P2_1/c", "property": "relaxed structure and formation energy", "method": {"name": "r²SCAN+U (U = 1 eV on Cr)", "program": "dft", "known_error": "On oxides and halides with a U in our tests, it missed measured formation enthalpies by 0.03 eV per atom and volumes by 1% on average. Its competing phases and elements may have used any of our builds. Put on one zero, their energies agreed within 0.13 meV per atom in nine of ten, but about one magnetic run in fifty ended in another state."}, "notes": ["A learned potential took the relaxation's first steps, and DFT finished it. No distortion of lower symmetry was looked for, except any that an order of spins or orbitals brings, so the crystal may be unstable against one.", "The hull is built from a list of measured and predicted phases of these elements, in the same method. Most of those were relaxed by a learned potential and then loosely by DFT, which in a few left the potential's cell as it was.", "The energies of the metals with a U, and of O₂, F₂ and Cl₂, each have a shift that is fitted to measured formation enthalpies.", "A label such as O1 counts that element's sites, in the structure's order.", "The formation energy is relative to fcc Ca, hcp Sc (ferromagnetic in r²SCAN, unlike the real metal; the moments lower that metal by about 40 meV per Sc atom), Cr's fitted energy and O₂'s fitted energy.", "Our list of phases has no other structure of this formula, so none was compared.", "r²SCAN+U can choose the wrong magnetic order, or give one to a crystal that really has none."], "caution": "Some of these results are doubtful; see the notes after them.", "values": {"formation_energy_eV_per_atom": -2.975, "energy_above_hull_meV_per_atom": 84, "band_gap_eV": 0.14, "gap_is_direct": false, "least_direct_gap_eV": 0.51, "density_g_per_cm3": 4.02, "volume_Å3_per_atom": 11.29, "magnetic_order": "ferromagnetic", "kind_of_order_is_decided_in_this_method": true, "net_moment_μB_per_formula_unit": 1.0, "dimensions_of_bonding": 3, "is_polar": false, "nearest_neighbours_Å": {"Cr–O": 1.82, "Sc–O": 2.06, "Ca–O": 2.33}, "neighbours": {"Ca": "8 O at 2.33 to 2.68 Å [1 more O at 3.08 Å]", "Sc": "6 O (4 at 2.06 and 2 at 2.12 Å) [ScO₆ octahedron]", "Cr": "6 O (2 at 1.82, 2 at 1.89 and 2 at 1.90 Å) [CrO₆ octahedron]", "O1": "1 Cr at 1.89 Å, 1 Sc at 2.06 Å (Cr–O–Sc 154°) and 2 Ca at 2.33 and 2.39 Å", "O2": "1 Cr at 1.82 Å, 1 Sc at 2.12 Å (Cr–O–Sc 154°) and 3 Ca (1 at 2.38, 1 at 2.59 and 1 at 2.68 Å)", "O3": "1 Cr at 1.90 Å, 1 Sc at 2.06 Å (Cr–O–Sc 151°) and 3 Ca (1 at 2.36, 1 at 2.59 and 1 at 2.65 Å)"}, "shortest_distances_of_other_pairs_Å": {"Ca–Cr": 3.13, "Ca–Sc": 3.14, "Ca–Ca": 3.77, "Sc–Cr": 3.83}, "lowest_mixture_of_other_formulas": [{"formula": "CaCrO4", "space_group": "I4_1/amd", "share_of_atoms": 0.4, "formation_energy_eV_per_atom": -2.456, "structure_is_from": "the Materials Project"}, {"formula": "CaSc2O4", "space_group": "Pnma", "share_of_atoms": 0.35, "formation_energy_eV_per_atom": -3.776, "structure_is_from": "the Materials Project"}, {"formula": "CaO", "space_group": "Fm-3m", "share_of_atoms": 0.133, "formation_energy_eV_per_atom": -3.293, "structure_is_from": "the Materials Project"}, {"formula": "CaCr2O4", "space_group": "Pnma", "share_of_atoms": 0.117, "formation_energy_eV_per_atom": -2.708, "structure_is_from": "the Materials Project"}], "energy_above_that_mixture_meV_per_atom": 84}, "structure": {"cell": {"a": 5.346, "b": 5.494, "c": 9.327, "beta": 124.47}, "sites": [["Ca", "4e", 0.2599, 0.0494, 0.7512], ["Sc", "2a", 0, 0, 0], ["Cr", "2d", 0.5, 0, 0.5], ["O", "4e", 0.1816, 0.0241, 0.262], ["O", "4e", 0.2647, 0.6885, 0.0395], ["O", "4e", 0.3526, 0.216, 0.0448]], "relaxed_in": "r²SCAN+U (U = 1 eV on Cr)", "before_relaxation": {"source": "a calculated one from the Alexandria database", "space_group": "P2_1/c", "cell": {"a": 5.408, "b": 5.565, "c": 9.422, "beta": 124.59}, "sites": [["Ca", "4e", 0.2607, 0.0499, 0.7509], ["Sc", "2a", 0, 0, 0], ["Cr", "2d", 0.5, 0, 0.5], ["O", "4e", 0.1778, 0.0263, 0.2619], ["O", "4e", 0.2659, 0.6905, 0.0418], ["O", "4e", 0.3539, 0.2159, 0.0472]]}}, "notes_on_the_results": {"notes": ["Through its 8 O, Ca shares faces with 1 Sc and 1 Cr, edges with 4 Ca, 2 Sc and 2 Cr, and corners with 6 Ca, 1 Sc and 1 Cr. Through its 6 O, Sc shares faces with 2 Ca, edges with 4 Ca, and corners with 2 Ca and 6 Cr. Through its 6 O, Cr shares faces with 2 Ca, edges with 4 Ca, and corners with 2 Ca and 6 Sc.", "The gap depends on the magnetic order: on the k-points of the final runs in r²SCAN+U, an order with opposed spins at +8.7 meV per Cr has a gap about 0.4 eV wider than the given order's.", "Occupations of the d shells' natural orbitals, out of 1 for each spin, with U = 1 eV on Cr: Cr, majority 0.96, 0.47, 0.44, 0.41, 0.40 and minority 0.41, 0.40, 0.28, 0.27, 0.20.", "The electrons with a U may settle in several states, and this is the lowest that a search found in this cell.", "The band gap is indirect, from the zone-boundary point k = (0.5, 0, 0) to Γ. Both edges of the gap belong to the majority spin. The least direct gap within one spin lies at a point near k = (0.25, 0, −0.69). Here k is in the reciprocal axes of the conventional cell.", "In our tests on oxides of tetravalent or pentavalent Cr, so narrow a gap in r²SCAN with a U was typically a quarter of HSE06's. So it may be several times too narrow, though the only one that we could set against measurement was too wide."]}, "run_times": {"relaxation_and_ground_state": ["The learned potential PET-OMat, first guess at the structure, which DFT may not use (20 atoms): 11 s on 4 vCPUs (AMD EPYC).", "r²SCAN+U single point, 13 runs (20 atoms): from 10 s (90 k-points, light settings) to 29 s (36 k-points, spin-polarised) on 4 vCPUs (AMD EPYC), summing to 4.3 min.", "r²SCAN+U single point, 24 runs (spin-polarised): from 12 s (20 atoms, 90 k-points, light settings) to 2.2 min (80 atoms, 48 k-points) on 16 vCPUs (AMD EPYC), summing to 15 min.", "r²SCAN+U search for the lowest filling of the orbitals, 2 runs (20 atoms, 12 k-points, spin-polarised, light settings): 18 s to 3.3 min each on 4 vCPUs (AMD EPYC).", "r²SCAN+U relaxation (20 atoms, 90 k-points, spin-polarised, 7 steps): 40 s on 16 vCPUs (AMD EPYC).", "r²SCAN+U single point with band energies, 3 runs (20 atoms, 192 k-points, spin-polarised): from 22 s (bands at 10 k-points) to 44 s (bands at 181 k-points) on 16 vCPUs (AMD EPYC), summing to 89 s.", "Together these used 5.1 vCPU-hours."]}}